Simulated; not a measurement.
{"subject": "Diffusion of one Mo adatom on Cu(100) under 1.5% of biaxial tension", "series": ["Adatoms on Cu(100) under 1.5% of biaxial tension, in which the adatom changes", "Mo adatoms on Cu(100), under strain, in which the biaxial strain changes"], "substrate": "The cell has Cu₈₀ and one adatom, in 10.22 × 10.22 Å at 90°, and is 22.6 Å high. It was cut from the fcc crystal (a = 3.561 Å in r²SCAN+rVV10), with close-packed rows along x, and its lowest 32 atoms are held. The clean slab was relaxed in each semilocal method, also from one random shake, which found nothing lower by over 0.02 eV. No other reconstruction was tried, whatever the real face does.", "method": {"r²SCAN+rVV10": "Plane-wave PAW in the DFT code, with a cutoff of 450 eV (the middle of a smooth one), 3 × 3 k-points centred on Γ, Gaussian smearing of 0.15 eV extrapolated to zero, and a dipole correction. Spin is collinear, with a free moment. Each site and saddle is converged to 0.03 eV/Å on DFT's own forces, and each saddle's DFT curvature along its path is negative or nearly zero, unless a doubt says otherwise. Forces had an SCF tolerance of 1e-6 eV an atom, which is looser than the default. Each energy had the default, and the program's search for lower electronic states.", "PBEsol": "Converged in the same way at its own lattice constant (+0.1%), with a cutoff of 420 eV. Its points began at r²SCAN+rVV10's, and it had no search of its own for other sites or paths.", "RPBE": "Converged in the same way at its own lattice constant (+3.2%), with a cutoff of 420 eV. Its points began at r²SCAN+rVV10's, and it had no search of its own for other sites or paths.", "search": "The learned potential PET-MAD-S v1.6.0 and then PET-OMat-S v1.0.0, corrected to this case's 23 r²SCAN+rVV10 points, proposed the structures. From 5 unlike places it found 1 site and traced 1 path between sites, and 2 exchanges with one surface atom, of which DFT followed the lowest if it came within about 0.6 eV of the hops. Every energy here is DFT's, but which sites a saddle joins, and the stability of each point in other directions, rest on that corrected potential.", "left_out": "The energies have no zero-point or thermal part, and no spin–orbit coupling. The cell is neutral, and the surface has no defects but those named."}, "known_errors": ["No measurement on a strained, capped, alloyed or partly covered metal was compared. Against 87 measured barriers on flat faces, mostly of metals, r²SCAN+rVV10's median error is 26% (0.08 eV), more often too high than too low, which misses our mark of 20%. Between cases that share an adatom or a substrate and differ by over 0.1 eV, it has the right order in 169 of 186 pairs, with a mean error of 47% of the mean difference. The measurements have errors too, and those of different laboratories sometimes differ severalfold. On the 67 that all three have, the median errors are 25% in r²SCAN+rVV10, 26% in PBEsol and 19% in RPBE.", "Against 26 measured adsorption energies of metal atoms, nearly all on metals, r²SCAN+rVV10's median error is 26% (0.53 eV; always guessing the measured median gives 15%), and it binds too strongly in 21. That misses our mark of 10%.", "A harder search from other starts, begun on another potential, was made for 24 random cases of this sort. It changed none of 31 barriers by over 0.03 eV, and 2 more had a value in only one of the searches. Rearranged structures are only met by chance, and it met one over 0.1 eV below the usual search's lowest in 1 of those cases. In one its lowest site was 1.6 eV (20%) higher.", "In 15 random cases on flat metals, two more layers with a finer k-mesh and more vacuum changed barriers by a mean of 0.01 eV (2% of their mean size) and at most 0.03 eV, and adsorption energies by a mean of 0.04 eV (1% or less of their mean size) and at most 0.14 eV. In 1 case the larger cell gave no barrier. In one more the two cells' lowest sites were unlike structures, 2.8 eV apart.", "In 11 random cases on flat metals, a wider cell changed barriers by a mean of 0.01 eV (3% of their mean size) and at most 0.07 eV, and adsorption energies by a mean of 0.04 eV (1% of their mean size) and at most 0.11 eV. In one more the two cells' lowest sites were unlike structures, 1.1 eV apart."], "meanings": "An adsorption energy is from the clean slab and the free atom, and is negative where the atom binds. A barrier for hopping is the highest saddle on the lowest route that was found from the adatom's lowest site to a copy of it, less that site's energy. A structure counts as rearranged, and not as a site, if an atom of the slab has left its place, or if the adatom lies over 2 Å below where it would touch the slab from above (by covalent radii). In an exchange the adatom takes a surface atom's place, and that atom becomes the adatom. Its barrier also counts from the lowest site.", "energies_eV": {"barrier for hopping, in the easiest direction": {"r²SCAN+rVV10": 0.457, "PBEsol": 0.613, "RPBE": 0.474}, "barrier for exchange with a surface atom": {"r²SCAN+rVV10": 0.774, "PBEsol": 0.564, "RPBE": 0.558}, "adsorption energy": {"r²SCAN+rVV10": -2.699, "PBEsol": -3.201, "RPBE": -2.209}}, "agreement_between_methods": ["The barrier for hopping spans 0.156 eV among these 3 methods, or 30% of their mean size.", "The adsorption energy spans 0.992 eV among these 3 methods, or 37% of their mean size.", "Of the easiest hop and exchange, the easiest hop is lower in r²SCAN+rVV10 and RPBE, while exchange is lower in PBEsol.", "They agree on the sign of each energy that more than one of them gives."], "rates_per_second": {"about": "At 25, 100, 250 and 400 °C, for crossing one copy of that saddle from the site that its barrier counts from, by transition-state theory with no tunnelling or recrossing. Every method takes r²SCAN+rVV10's prefactors, which treat the adatom alone, on a held slab, as a quantum harmonic oscillator. The prefactors haven't been checked against measurements, and an error of 0.1 eV in a barrier changes a rate 49-fold at 25 °C and 5.6-fold at 400 °C.", "hopping, in the easiest direction": {"prefactor": "2.7e12, 2.7e12, 2.7e12, 2.7e12 (from vibrations of 2.7, 2.7 and 3.8 THz at the site, and 2.5 and 4.0 THz across the saddle)", "r²SCAN+rVV10": "5.2e4, 1.8e6, 1.1e8, 1.0e9", "PBEsol": "1.2e2, 1.4e4, 3.4e6, 7.0e7", "RPBE": "2.7e4, 1.1e6, 7.4e7, 7.7e8", "fastest_over_slowest": "4.3e2, 1.3e2, 32, 15"}, "exchange with a surface atom": {"prefactor": "2.7e12, 2.7e12, 2.7e12, 2.7e12 (assumed to be that for hopping in the easiest direction, so these rates may be tenfold off or more)", "r²SCAN+rVV10": "2.3e-1, 9.6e1, 9.5e4, 4.4e6", "PBEsol": "8.0e2, 6.6e4, 1.0e7, 1.6e8", "RPBE": "1.0e3, 8.0e4, 1.1e7, 1.8e8", "fastest_over_slowest": "4.5e3, 8.3e2, 1.2e2, 41"}}, "routes_in_r²SCAN+rVV10": {"barrier for hopping, in the easiest direction": "Routes of this height span the whole plane. On the corrected potential one of them has 1 move, of 2.6 Å, and advances by (2.6, 0.0) Å.", "barrier for exchange with a surface atom": "On the corrected potential the Cu atom that is pushed out ends 3.8 Å from where the adatom was."}, "sites_and_saddles_in_r²SCAN+rVV10": {"lowest site": {"place": "a fourfold hollow", "nearest_neighbours_A": "4 Cu at 2.59", "height_over_the_clean_slab's_outermost_atom_A": 1.84, "most_displaced_atom_of_the_slab": "Cu, by 0.04 Å", "adatom's_Bader_charge_e": 0.36, "adatom's_Hirshfeld_moment_muB": 3.98, "cell's_moment_muB": 4.28, "change_in_the_work_function_eV": -0.52, "atoms_around_the_adatom_A": "Mo 0.00 0.00 0.00; Cu 1.31 1.31 -1.82; Cu -1.31 1.31 -1.82; Cu 1.31 -1.31 -1.82; Cu -1.31 -1.31 -1.82; Cu 0.00 0.00 -3.52"}, "saddle of the hop": {"energy_over_the_lowest_site_eV": 0.457, "place": "a bridge", "nearest_neighbours_A": "1 Cu at 2.49, 1 Cu at 2.50", "height_over_the_clean_slab's_outermost_atom_A": 2.0, "most_displaced_atom_of_the_slab": "Cu, by 0.12 Å", "adatom's_Bader_charge_e": 0.35, "adatom's_Hirshfeld_moment_muB": 4.35, "cell's_moment_muB": 4.55, "change_in_the_work_function_eV": -0.54, "adatom's_rough_share_of_the_motion_along_the_path": 0.95, "atoms_around_the_adatom_A": "Mo 0.00 0.00 0.00; Cu -1.34 0.00 -2.10; Cu 1.35 0.00 -2.10; Cu -1.26 -2.50 -1.94; Cu -1.26 2.50 -1.95; Cu 1.27 -2.50 -1.94; Cu 1.27 2.50 -1.95; Cu 0.01 -1.29 -3.73; Cu 0.01 1.30 -3.73"}, "saddle of the exchange": {"energy_over_the_lowest_site_eV": 0.774, "nearest_neighbours_A": "1 Cu at 2.45, 1 Cu at 2.46, 1 Cu at 2.47, 1 Cu at 2.70, 1 Cu at 2.93", "height_over_the_clean_slab's_outermost_atom_A": 1.29, "most_displaced_atom_of_the_slab": "Cu, by 1.39 Å, with its neighbours 2 Cu at 2.27, 1 Mo at 2.45, 1 Cu at 2.46, 1 Cu at 2.51 Å", "adatom's_Bader_charge_e": 0.44, "adatom's_Hirshfeld_moment_muB": 3.48, "cell's_moment_muB": 4.11, "change_in_the_work_function_eV": -0.17, "adatom's_rough_share_of_the_motion_along_the_path": 0.29, "atoms_around_the_adatom_A": "Mo 0.00 0.00 0.00; Cu -1.68 -1.69 -0.55; Cu -0.93 1.86 -1.32; Cu 1.87 -0.94 -1.32; Cu 1.69 1.69 -1.25; Cu 0.38 0.38 -2.88; Cu -2.13 0.39 -2.90; Cu 0.40 -2.13 -2.90; Cu -3.62 -0.74 -1.26; Cu -0.74 -3.62 -1.27; Cu -3.44 1.74 -1.29; Cu 1.75 -3.44 -1.29; Cu -2.12 -2.13 -2.93"}, "end of the exchange": {"nearest_neighbours_A": "1 Cu at 2.51, 2 Cu at 2.61, 1 Cu at 2.64, 2 Cu at 2.65, 2 Cu at 2.67, 1 Cu at 2.69", "height_over_the_clean_slab's_outermost_atom_A": 0.26, "most_displaced_atom_of_the_slab": "Cu, by 2.61 Å, with its neighbours 1 Cu at 2.36, 2 Cu at 2.44, 1 Mo at 2.51 Å", "place": "in the place of the atom that it pushed out", "adatom's_Bader_charge_e": 0.54, "adatom's_Hirshfeld_moment_muB": 2.53, "cell's_moment_muB": 3.36, "change_in_the_work_function_eV": -0.1, "atoms_around_the_adatom_A": "Mo 0.00 0.00 0.00; Cu -1.46 -1.46 1.41; Cu 2.60 -0.04 -0.27; Cu -0.04 2.60 -0.27; Cu 1.25 1.25 -1.96; Cu -1.32 1.23 -1.94; Cu 1.23 -1.32 -1.94; Cu -2.66 -0.06 -0.19; Cu -0.06 -2.66 -0.19; Cu -1.32 -1.32 -1.94; Cu 2.49 2.49 -0.25; Cu -2.58 2.49 -0.24; Cu 2.49 -2.58 -0.24; Cu -0.04 -0.04 -3.69; Cu -2.65 -2.65 -0.26"}}, "clean_surface": {"work_function_eV": {"r²SCAN+rVV10": 4.57, "PBEsol": 4.61, "RPBE": 4.29}, "top_layer's_d_band_centre_from_the_Fermi_level_eV": {"r²SCAN+rVV10": {"Cu": -2.47}}}, "free_atom": {"moment_muB": {"r²SCAN+rVV10": 6.0, "PBEsol": 6.0, "RPBE": 6.0}}, "run_times": ["r²SCAN+rVV10 relaxation of a bulk metal in the DFT code (1 atoms): 8 s on 8 vCPUs (AMD EPYC).", "r²SCAN+rVV10 relaxation of a clean slab (80 atoms): 384 s on 16 vCPUs (AMD EPYC).", "search for sites and paths on the learned potential PET-MAD-S v1.6.0 (81 atoms): 359 s on 8 vCPUs (Intel Xeon).", "r²SCAN+rVV10 single points that steer the search in the DFT code, 5 runs (81 atoms): 157 to 327 s each on 16 vCPUs (AMD EPYC, Intel Xeon).", "search for sites and paths on the learned potential PET-OMat-S v1.0.0, corrected to the DFT points so far, 3 runs (81 atoms): 89 to 220 s each on 8 vCPUs (AMD EPYC, Intel Xeon).", "r²SCAN+rVV10 points that settle a minimum, and its search for lower states, in the DFT code, 2 runs (81 atoms): 1,059 to 1,316 s each on 16 vCPUs (Intel Xeon).", "r²SCAN+rVV10 points that settle a saddle, and its search for lower states, in the DFT code, 2 runs (81 atoms): 570 to 861 s each on 16 vCPUs (AMD EPYC, AMD EPYC 9755).", "r²SCAN+rVV10 single point of a clean slab, with the search for lower states, in the DFT code (80 atoms): 401 s on 16 vCPUs (AMD EPYC).", "r²SCAN+rVV10 states of a free atom in the DFT code (1 atoms): 25 s on 8 vCPUs (AMD EPYC).", "r²SCAN+rVV10 single points for the adatom's vibrations in the DFT code, 2 runs (81 atoms): 418 to 427 s each on 16 vCPUs (AMD EPYC).", "PBEsol relaxation of a bulk metal in the DFT code (1 atoms): 7 s on 8 vCPUs (AMD EPYC).", "PBEsol relaxation of a clean slab, 2 runs (80 atoms): 16 to 204 s each on 16 vCPUs (AMD EPYC).", "PBEsol single point of a clean slab, with the search for lower states, in the DFT code (80 atoms): 272 s on 16 vCPUs (AMD EPYC).", "PBEsol states of a free atom in the DFT code (1 atoms): 10 s on 8 vCPUs (AMD EPYC).", "PBEsol points that settle a minimum, and its search for lower states, in the DFT code (81 atoms): 312 s on 16 vCPUs (Intel Xeon).", "PBEsol points that settle a saddle, and its search for lower states, in the DFT code, 2 runs (81 atoms): 642 to 661 s each on 16 vCPUs (AMD EPYC 9755, Intel Xeon).", "RPBE relaxation of a bulk metal in the DFT code (1 atoms): 6 s on 8 vCPUs (AMD EPYC).", "RPBE relaxation of a clean slab, 2 runs (80 atoms): 18 to 228 s each on 16 vCPUs (AMD EPYC).", "RPBE single point of a clean slab, with the search for lower states, in the DFT code (80 atoms): 239 s on 16 vCPUs (AMD EPYC).", "RPBE states of a free atom in the DFT code (1 atoms): 9 s on 8 vCPUs (AMD EPYC).", "RPBE points that settle a minimum, and its search for lower states, in the DFT code (81 atoms): 1,183 s on 16 vCPUs (AMD EPYC 9755).", "RPBE points that settle a saddle, and its search for lower states, in the DFT code, 2 runs (81 atoms): 459 to 1,237 s each on 16 vCPUs (Intel Xeon)."]}